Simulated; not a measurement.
{"formula": "La6ZnGe2", "space_group": "Immm", "property": "Bader charges", "method": {"name": "r²SCAN, with Bader's analysis of the density", "program": "our DFT code", "known_error": "In our tests on over 100 crystals, our DFT code's and VASP's mean charges of an element differed by 0.01 e in the median, and by about 0.3 e at most, in perchlorates, where our DFT code's match a calculation with all the electrons."}, "notes": ["Sites are numbered by element in the order of the structure's list, and are given only where an element's atoms differ by 0.05 e or more.", "A Bader charge is not an oxidation state: in a salt it's usually smaller, and in an alloy it also counts how the atoms share the space.", "Our own script averages the atoms' charges, and gives any maximum of the density on a bond between two like atoms of a non-metal or metalloid to those atoms.", "Electrons between the atoms, as in an electride, count as an atom's unless the density has a maximum there."], "structure": {"cell": {"a": 10.083, "b": 10.479, "c": 10.6}, "sites": [["La", "8l", 0, 0.1933, 0.2586], ["La", "8m", 0.296, 0, 0.3347], ["La", "8n", 0.2642, 0.1687, 0], ["Zn", "2a", 0, 0, 0], ["Zn", "2c", 0.5, 0.5, 0], ["Ge", "4g", 0, 0.3386, 0], ["Ge", "4j", 0.5, 0, 0.1188]], "relaxed_in": "r²SCAN", "starting_structure": "a calculated one from the Alexandria database"}, "values": {"mean_charges_e": {"La": 0.82, "Zn": -1.65, "Ge": -1.64}, "charges_of_unlike_sites_e": {"La1": 0.69, "La2": 0.94, "La3": 0.83, "Zn1": -1.43, "Zn2": -1.87, "Ge1": -1.71, "Ge2": -1.56}, "mean_basin_volumes_Å3": {"La": 30.7, "Zn": 35.1, "Ge": 30.5}}, "ground_state": {"method": "r²SCAN", "program": "our DFT code", "energy_above_hull_meV_per_atom": 67, "magnetic_order": "none"}, "run_times": {"this_property": ["Our DFT code, r²SCAN single point with Bader charges (18 atoms, 192 k-points): 59 s on 16 vCPUs (Intel Xeon)."]}}